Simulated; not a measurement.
{"what": "the Ge 2p XPS line, atom by atom", "series": ["the Ge 2p line in this stack, by the atom's bonds and depth, with typical atoms of the commonest and the most unlike bondings", "the core lines of SiO₂ on relaxed Si₀.₅Ge₀.₅(001) and of stacks of the same bonding, by the channel's share of Ge", "the Ge 2p line of Ge in each bonding at an interface, from that of the Si₀.₅Ge₀.₅ there, by the stack"], "stack": "SiO₂ on relaxed Si₀.₅Ge₀.₅(001)", "model": "The clean cell has 212 atoms and is 11.1 × 11.1 Å in the plane. It repeats 18 Å of Si₀.₅Ge₀.₅ and 12 Å of amorphous SiO₂, with no vacuum. In the plane the Si₀.₅Ge₀.₅ has r²SCAN's lattice constant (a = 5.550 Å). The alloy is ordered, but its atoms that bond to the film's anions are all Si, and those that bear H are Ge. Its band edges are those of a 16-atom cell, which in r²SCAN lay within 0.06 eV (about 10% of the gap) of the mean of six random 64-atom ones. The film is one small, fully bonded network of about 2.2 g/cm³, which stands in for the glass. The channel's atoms with one, two and three bonds to O number 5, 2 and 1 at interface 1, and 4, 3 and 2 at interface 2. The cell is one of 48 networks that were annealed by switching bonds under a model of springs, with four H atoms on chosen sorts of site. The learned potential PET-MAD relaxed the lowest, and r²SCAN chose among eight for a low energy, a clean gap, a small field in the channel and a usual density. The cell was aged until 47 anneals and pushes with PET-MAD proposed nothing that r²SCAN put 0.01 eV lower. r²SCAN then relaxed its atoms and its period. A real interface has many local structures, and this is only one.", "method": "XPS binding energies by ΔSCF in VASP 6.6.1, with plane waves to 420 eV and PAW potentials, in the screened hybrid HSE06, the meta-GGA r²SCAN and the GGA PBEsol, each self-consistent. A binding energy is the total energy with one core electron taken from one atom, less the ground state's, with the atoms held. The valence electrons relax about the hole. The hole is spherical and has no spin, and the other core electrons are frozen, so there are no multiplets, spin–orbit splittings, satellites or widths. The structures were relaxed beforehand in our DFT code's HSE06. The runs have the one k-point (¼, ¼, ¼). The electron leaves the cell, and the hole's periodic images are removed by this study's own solution of Komsa and Pasquarello's model, with the layers' calculated optical permittivities. That leaves a lone hole at its nearest interface, with the thick layer on each side going on for ever, and with any layer of under 8.5 Å between them as it is. No layer has free carriers. The PAW files are Ge_d_GW, H, O and Si_GW. VASP's warning from BRMIX comes once, as a charged cell's run starts from neutral atoms' densities, and is harmless there. Where mixing didn't settle, a run went on by direct minimisation, and any error from FEXCP is that first try's.", "known_errors": "Against measurements, this study's HSE06 values (r²SCAN's at metals) were off on average by 0.32 eV (28.4%) in 55 shifts of atoms at interfaces or defects (with the right sign in 50 of the 51 of 0.3 eV or more), 0.33 eV (12.1%) in 16 shifts between layers (with the right sign in 16 of the 16 of 0.3 eV or more) and 0.42 eV (42% of a typical shift of 1 eV) in 38 lines counted from another element's or from a metal's Fermi level. Our marks are 25% with nine right signs in ten for each of the first two groups, and 0.5 eV for the third. By those, the first misses. Without GeO₂'s values, whose miss led us to change Ge's PAW file, the first group was 0.29 eV (26.6%) off, and the first misses. 49 more measured values have no calculated one. A measured peak's assignment to a bonding is itself often inferred, and some were measured on another shell, as Ga's and Ge's 3d. Of the shifts in the first two groups, Ge's 5 were 0.70 eV (39%) off, too small. As a test of the frozen core, HSE06's shifts between gas molecules were set against all-electron ΔSCF in PySCF: Ge 2p was, on average over 4 shifts, 0.04 eV (1%) too large. In r²SCAN, a cell of twice the area moved six shifts in three clean stacks by up to 0.04 eV (4% of a shift of 1 eV), and a 4 × 4 mesh of k-points by up to 0.01. A shift between two layers includes this model's interface dipole. Its error can only be judged from the band offsets, which have the functional's own error too. In our DFT code's HSE06 its barrier for electrons from Si₀.₅Ge₀.₅ into amorphous SiO₂, as a mean over its interfaces, is 0.82 eV (27%) under one laboratory's measurement.", "conventions": "A shift is positive where the binding energy is higher, and counts from a layer's mean line in the clean stack: Ge 2p from that of the Si₀.₅Ge₀.₅. A mean line is that of the layer's regular inner atoms, with their mean initial state and the mean screening of up to three of them. A shift's initial-state part is that of the core's Kohn–Sham level in the ground state, and its final-state part is the rest, which comes from how the hole is screened. Each binding energy is calculated as a difference from the same line in a gas. A shift uses no measured value. The valence edge of Si₀.₅Ge₀.₅ is its bulk's, at the layer's middle in the clean stack, in each functional's own bands, and a crystal's includes spin–orbit coupling. Its distance from this cell's last filled level is our DFT code's, with r²SCAN's for PBEsol. A measurement from the Fermi level is higher by that level's height over the edge. An IAO charge is an atom's charge in our DFT code's intrinsic atomic orbitals, in HSE06, without the hole. Atoms keep their numbers in the clean stack. A depth counts from the plane that divides two layers, which an interface's own atoms can lie on either side of. Both interfaces are relaxed Si₀.₅Ge₀.₅(001) under SiO₂.", "mean_lines": [{"line": "Ge 2p", "layer": "Si₀.₅Ge₀.₅", "inner_atoms": 36, "of_which_a_hole_counts_in_the_mean": 1, "shift_eV": "the zero", "Ge 2p binding energy from the valence edge of Si₀.₅Ge₀.₅, less that of gaseous GeH₄ from the vacuum, eV": {"HSE06": -7.76, "r²SCAN": -7.66, "PBEsol": -7.42}, "standard_deviation_of_their_initial_state_shifts_in_PBEsol_eV": 0.03, "slope_of_the_layer's_initial_state_shifts_along_z_in_PBEsol_eV_per_nm": 0.02, "part of the line that is screening by the other layers, in the continuum model, eV": 0.02}], "atoms_with_a_hole": [{"atom": "Ge89", "place": "2.5 Å into the Si₀.₅Ge₀.₅ from interface 1", "bonds_angstrom": {"Si104": 2.376, "Si97": 2.387, "Si83": 2.394, "Ge86": 2.448}, "iao_charge": -0.15, "Ge 2p shift, eV": {"HSE06": -0.16, "r²SCAN": -0.16, "PBEsol": -0.16}, "parts_of_PBEsol's_shift_eV": {"initial_state": -0.19, "final_state": 0.03}}, {"atom": "Ge3", "place": "0.5 Å into the Si₀.₅Ge₀.₅ from interface 2", "bonds_angstrom": {"H109": 1.527, "Si108": 2.339, "Si12": 2.409, "Ge11": 2.473}, "iao_charge": -0.03, "Ge 2p shift, eV": {"HSE06": 0.26, "r²SCAN": 0.26, "PBEsol": 0.21}, "parts_of_PBEsol's_shift_eV": {"initial_state": -0.07, "final_state": 0.28}}, {"atom": "Ge13", "place": "1.9 Å into the Si₀.₅Ge₀.₅ from interface 2", "bonds_angstrom": {"Si2": 2.402, "Si21": 2.428, "Ge18": 2.437, "Ge5": 2.473}, "iao_charge": -0.08, "Ge 2p shift, eV": {"HSE06": 0.0, "r²SCAN": 0.0, "PBEsol": 0.0}, "parts_of_PBEsol's_shift_eV": {"initial_state": -0.06, "final_state": 0.06}}, {"atom": "Ge56", "place": "8.9 Å into the Si₀.₅Ge₀.₅ from interface 2", "bonds_angstrom": {"Si48": 2.398, "Si64": 2.403, "Ge59": 2.439, "Ge43": 2.452}, "iao_charge": -0.04, "Ge 2p shift, eV": {"HSE06": 0.0, "r²SCAN": 0.0, "PBEsol": 0.0}, "parts_of_PBEsol's_shift_eV": {"initial_state": 0.0, "final_state": 0.0}}], "agreement_of_the_functionals_on_those_shifts": {"margin": 0.1, "all methods": {"on_each_atom's_sign": {"agree": 2, "disagree": 0, "too_close_to_tell": 2}, "on_each_pair's_order": {"agree": 5, "disagree": 0, "too_close_to_tell": 1}}, "r²SCAN against HSE06": {"on_each_atom's_sign": {"agree": 2, "disagree": 0, "too_close_to_tell": 2}, "on_each_pair's_order": {"agree": 5, "disagree": 0, "too_close_to_tell": 1}, "mean_difference": 0.0, "mean_absolute_difference_as_percent_of_the_mean_size": 0.0, "mean_absolute_difference_in_changes_between_atoms_as_percent_of_their_mean_size": 0.0}, "PBEsol against HSE06": {"on_each_atom's_sign": {"agree": 2, "disagree": 0, "too_close_to_tell": 2}, "on_each_pair's_order": {"agree": 5, "disagree": 0, "too_close_to_tell": 1}, "mean_difference": -0.0125, "mean_absolute_difference_as_percent_of_the_mean_size": 11.9, "mean_absolute_difference_in_changes_between_atoms_as_percent_of_their_mean_size": 11.9}}, "PBEsol's initial-state shifts of all the Ge atoms, with no hole": [{"layer": "Si₀.₅Ge₀.₅", "bonded_to": "two Ge and two Si", "atoms": 39, "mean_eV": -0.01, "range_eV": [-0.1, 0.08]}, {"layer": "Si₀.₅Ge₀.₅", "bonded_to": "two Si, one Ge and one H", "atoms": 4, "mean_eV": -0.13, "range_eV": [-0.3, -0.04]}, {"layer": "Si₀.₅Ge₀.₅", "bonded_to": "three Si and one Ge", "atoms": 4, "mean_eV": -0.13, "range_eV": [-0.27, -0.01]}], "median minutes for one hole on 32 CPUs, with each functional starting from the last one's orbitals": {"PBEsol": 4.9, "r²SCAN": 5.6, "HSE06": 28.7}, "run_times": ["single points of the ground state in VASP, in PBEsol, then r²SCAN, then HSE06 (212 atoms): 3,762 s on 32 vCPUs (AMD EPYC).", "single points with a core hole in VASP, in PBEsol, then r²SCAN, then HSE06, 4 runs (212 atoms): 2,308 to 2,547 s each on 32 vCPUs (AMD EPYC, Intel Xeon)."]}